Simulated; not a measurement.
{"fragment": "CH2CHCCH2O", "formula": "C4H5O", "face": "Ru(10-15)", "about": "Part of a network of reactions for the thermal atomic layer deposition of Ru on itself. The slab was cut from the crystal at rev-vdW-DF2's lattice (a = 2.711, c = 4.276 Å), and is 7.2 Å thick, with its lowest 50% of atoms held. It has narrow (0001) terraces, between steps of both close-packed sorts. In rev-vdW-DF2's tests of this slab with Cl, CO and an adatom, a finer k-mesh than the energies' moved an energy of adsorption by up to 0.01 eV (0.6%), a wider cell (where the site was the same) by 0.01 eV (0.6%), and more held layers by 0.13 eV (7.0%), where the percentages are of those energies' mean size.", "method": "Plane-wave PAW DFT. rev-vdW-DF2 made the structures and vibrations, from starts that learned potentials proposed, and r²SCAN+rVV10, optB88-vdW and RPBE are single points on those structures. optB88-vdW is close kin to rev-vdW-DF2, so their agreement shows little, and RPBE has no dispersion, so it binds large fragments too weakly. A star marks what is adsorbed. Each fragment is alone in its cell on a clean face, where a film that grows is crowded and rough. Energies are electronic, with no zero-point energy unless they say so. The slab is Ru80, with its lowest 40 atoms held, in a cell of 1.35 nm² by 22.5 Å, with a dipole correction. Its k-mesh is 2×2 shifted for structures and 3×3 for energies, which are extrapolated from a Gaussian smearing of 0.2 eV. Each energy had a search for lower electronic states. rev-vdW-DF2's also tested for a magnet, and the other methods have spin only where it found one. Free molecules and solids were relaxed in rev-vdW-DF2 too, in cells and meshes of their own, and each method has one cutoff for them and the slab. Atoms count as bonded within 1.22 times the sum of their covalent radii plus 0.1 Å, and hollows of different stacking aren't told apart. Wavenumbers are with the slab held still, so by the reduced mass the stretch of a bond to one of its atoms is too low, by up to about half where that atom is much the lighter.", "search": "The learned potential PET-MAD relaxed 112 starts, which were made by docking it at random sites. It then tried 96 changes to the lowest. Another learned potential relaxed 144 more starts. DFT relaxed 2 of the proposed structures.", "known_errors": ["Against 9 binding energies of H, O and small molecules on Ru, Rh and Ir, derived from measurements, the mean absolute error was 0.33 eV (29% of the mean size) in rev-vdW-DF2, 0.49 (43%) in r²SCAN+rVV10, 0.33 (29%) in optB88-vdW and 0.29 (25%) in RPBE. In rev-vdW-DF2, all of them were too strong. RPBE's error is mostly that of NH₃ and two alkanes, which it binds too weakly or not at all. In rev-vdW-DF2, 7 differences between them of over 0.2 eV (0.61 on average) were 25% off, and 100% had the right sign. So rev-vdW-DF2 missed our pass mark (0.2 eV and 25%, with differences under 50% off and 85% right in sign). Trends between faces are barely tested. No measured case had a halogen, a precursor or a large ligand, or was on Mo or a compound.", "A random 75 early fragments were searched again, about three times as hard and from another seed. In rev-vdW-DF2 that found a state over 0.1 eV lower (3% of a mean formation energy) in 6 of them, by at most 0.8 eV. The larger ones among them had had about 50 to 65 starts on PET-MAD, where later ones have 112."], "first_starts_that_became_something_else_on_PET-MAD": {"CH2CHCCHO* + H*": 9, "CH2CHCHCHO*": 2, "CH2CHCCO* + 2 H*": 1, "CH2CCCH2* + H* + O*": 1}, "formation_energy_eV": {"reaction": "4 CH4(g) + H2O(g) → CH2CHCCH2O* + 6.5 H2(g)", "rev-vdW-DF2": 2.65, "r²SCAN+rVV10": 2.87, "optB88-vdW": 2.68, "RPBE": 4.78, "range": "2.13 eV, 66% of their mean size (0.22 eV without RPBE)", "signs": "agree"}, "in_rev-vdW-DF2": {"bonded": "C to 1 Ru (×2); C to 2 Ru; O to 2 Ru", "bonds_to_the_slab_Å": {"C1–Ru(s)": [2.12], "C4–Ru(s)": [2.3], "C6–Ru(s)": [2.1, 2.14], "O10–Ru(s)": [2.06, 2.13]}, "own_bonds_Å": {"C1–C4": 1.46, "C4–C6": 1.43, "C6–C7": 1.51, "C7–O10": 1.43}, "bader_charge_e": -0.98, "bader_charges_e": {"C1": -0.19, "C4": -0.11, "C6": -0.29, "C7": 0.48, "O10": -0.98}, "work_function_eV": {"clean": 4.87, "with_it": 4.55}, "d_band_centre_of_the_bonded_atoms_when_clean_eV": -1.4, "largest_move_of_a_slab_atom_Å": 0.13, "wavenumbers_cm-1": "121 155 184 294 326 342 380 405 441 479 562 604 796 885 929 942 974 1041 1092 1169 1220 1293 1346 1374 1394 2745 2837 2887 2950 2974", "poses_and_their_eV_above_it_on_the_structures_mesh": [["C to 1 Ru (×2); C to 2 Ru; O to 2 Ru", 0.0], ["C to 2 Ru (×2); H to 1 Ru; C to 1 Ru; O to 2 Ru", 0.29]], "structure_Å": "C1 0.00 0.00 1.37; H2 -0.94 -0.48 1.04; H3 0.42 -0.52 2.24; C4 -0.06 1.45 1.51; H5 0.33 1.85 2.46; C6 -0.75 2.39 0.69; C7 -1.24 3.65 1.38; H8 -2.34 3.60 1.53; H9 -0.78 3.75 2.39; O10 -0.97 4.85 0.66; Ru(s) 1.48 -0.22 -0.13; Ru(s) 1.22 2.44 -0.13; Ru(s) -1.14 2.18 -1.37; Ru(s) -1.45 4.90 -1.41; Ru(s) 0.89 5.14 -0.16"}, "run_times": ["a search for a fragment's poses with the learned potential PET-MAD (90 atoms): 708 s on 16 vCPUs (AMD EPYC).", "relaxations with a learned potential, and not DFT (90 atoms): 24 s on one shared H100.", "rev-vdW-DF2 relaxation of a slab, 3 runs (80 to 90 atoms): 45 to 166 s each on 16 vCPUs (AMD EPYC).", "rev-vdW-DF2 single point on a slab, with a search for lower electronic states, 3 runs (80 to 90 atoms): 29 to 548 s each on 16 vCPUs (AMD EPYC, Intel Xeon).", "r²SCAN+rVV10 single point on a slab, with a search for lower electronic states, 2 runs (80 to 90 atoms): 156 to 530 s each on 16 vCPUs (AMD EPYC, Intel Xeon).", "optB88-vdW single point on a slab, with a search for lower electronic states, 2 runs (80 to 90 atoms): 54 to 138 s each on 16 vCPUs (AMD EPYC).", "RPBE single point on a slab, with a search for lower electronic states, 2 runs (80 to 90 atoms): 37 to 62 s each on 16 vCPUs (AMD EPYC).", "rev-vdW-DF2 force constants of an adsorbate by finite differences in the DFT code, 2 runs (90 atoms): 667 to 1,289 s each on 16 vCPUs (AMD EPYC, Intel Xeon)."]}